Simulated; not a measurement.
{"formula": "Cu3Ga2(SeO3)6", "space_group": "P2_1/c", "property": "band gap", "method": {"name": "HSE06, without phonons or spin–orbit coupling", "program": "dft", "known_error": "In our tests on nine magnetic oxides of copper, HSE06's gap was always wider than the measured one, by 1.4 eV on average."}, "notes": ["Excitations within a partly filled d shell can absorb light far below this gap.", "Coordinates of k are in the reciprocal axes of the conventional cell.", "The remaining notes are on the crystal's structure and ground state.", "r²SCAN can choose the wrong magnetic order, or give one to a crystal that really has none."], "values": {"band_gap_eV": 3.36, "gap_type": "indirect", "valence_top_at": "Γ", "conduction_bottom_at": "zone-boundary point k = (0, 0.5, 0.5)", "least_direct_gap_eV": 3.39, "least_direct_gap_at": "Γ", "sizes_of_the_largest_moments_within_atomic_spheres_μB": {"Cu": 0.77, "O": 0.11}}, "structure": {"cell": {"a": 12.279, "b": 8.19, "c": 7.605, "beta": 95.84}, "sites": [["Cu", "2a", 0, 0, 0], ["Cu", "4e", 0.1206, 0.1243, 0.3681], ["Ga", "4e", 0.3254, 0.5064, 0.1342], ["Se", "4e", 0.1069, 0.6885, 0.1877], ["Se", "4e", 0.2866, 0.0972, 0.0517], ["Se", "4e", 0.4561, 0.698, 0.862], ["O", "4e", -0.0009, 0.7335, 0.5427], ["O", "4e", 0.017, 0.5362, 0.2451], ["O", "4e", 0.1781, 0.0323, 0.154], ["O", "4e", 0.177, 0.594, 0.0364], ["O", "4e", 0.2465, 0.0171, 0.8496], ["O", "4e", 0.2498, 0.1985, 0.5126], ["O", "4e", 0.3673, 0.7331, 0.1913], ["O", "4e", 0.3869, 0.526, 0.9116], ["O", "4e", 0.4463, 0.1107, 0.756]], "relaxed_in": "r²SCAN", "starting_structure": "a measured one from the Crystallography Open Database"}, "ground_state": {"method": "r²SCAN", "program": "dft", "energy_above_hull_meV_per_atom": 0, "band_gap_eV": 1.22, "magnetic_order": "antiferromagnetic"}, "run_times": {"this_property": ["HSE06 single point with band energies (58 atoms, 8 k-points, bands at 4 k-points, spin-polarised): 2.0 min on 32 vCPUs (AMD EPYC)."]}}